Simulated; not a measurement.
{"formula": "BaBiF7", "space_group": "Pa-3", "property": "relaxed structure and formation energy", "method": {"name": "r²SCAN", "program": "dft", "known_error": "On oxides and halides in our tests, it missed measured formation enthalpies by 0.07 eV per atom and volumes by 1% on average. Its competing phases and elements may have used any of our builds. Put on one zero, their energies agreed within 0.13 meV per atom in nine of ten, but about one magnetic run in fifty ended in another state."}, "notes": ["A learned potential took the relaxation's first steps, and DFT finished it. No distortion of lower symmetry was looked for, except any that an order of spins or orbitals brings, so the crystal may be unstable against one.", "The values with spin–orbit coupling rest on a further run, with no atom moved. All the others leave it out. In our tests on four compounds of Pb, formation energies lay 0.12 eV per atom below measured enthalpies on average without the coupling, and 0.03 below with it.", "The hull is built from a list of measured and predicted phases of these elements, in the same method. Most of those were relaxed by a learned potential and then loosely by DFT, which in a few left the potential's cell as it was.", "Without spin–orbit coupling, which lowers free atoms of Tl, Pb, Bi and Po, the cohesive energy is too high.", "A label such as Ba1 counts that element's sites, in the structure's order.", "The formation energy is relative to bcc Ba, rhombohedral Bi and F₂ molecules.", "The gap of a halide in r²SCAN is typically 25 to 35% too narrow, by our tests."], "structure": {"cell": {"a": 10.051}, "sites": [["Ba", "4a", 0, 0, 0], ["Ba", "4b", 0.5, 0.5, 0.5], ["Bi", "8c", 0.2225, 0.2225, 0.2225], ["F", "8c", 0.3396, 0.3396, 0.3396], ["F", "24d", 0.0466, 0.1158, 0.2552], ["F", "24d", 0.097, 0.1268, 0.7729]], "relaxed_in": "r²SCAN", "before_relaxation": {"source": "a guess, made by putting other elements into another crystal's structure, and relaxing or resizing it with learned potentials", "space_group": "Pa-3", "cell": {"a": 10.121}, "sites": [["Ba", "4a", 0, 0, 0], ["Ba", "4b", 0.5, 0.5, 0.5], ["Bi", "8c", 0.2234, 0.2234, 0.2234], ["F", "8c", 0.3402, 0.3402, 0.3402], ["F", "24d", 0.0503, 0.1141, 0.257], ["F", "24d", 0.0972, 0.1286, 0.777]]}}, "values": {"formation_energy_eV_per_atom": -2.825, "energy_above_hull_meV_per_atom": 0, "cohesive_energy_eV_per_atom": 3.99, "band_gap_eV": 2.84, "gap_is_direct": true, "least_direct_gap_eV": 2.84, "density_g_per_cm3": 6.27, "volume_Å3_per_atom": 14.1, "magnetic_order": "none", "formation_energy_with_spin_orbit_eV_per_atom": -2.766, "band_gap_with_spin_orbit_eV": 2.88, "least_direct_gap_with_spin_orbit_eV": 2.88, "dimensions_of_bonding": 3, "is_polar": false, "nearest_neighbours_Å": {"Bi–F": 2.04, "Ba–F": 2.76}, "neighbours": {"Ba1": "12 F (6 at 2.79 and 6 at 2.86 Å) [BaF₁₂ cuboctahedron]", "Ba2": "14 F (6 at 2.76, 2 at 2.79 and 6 at 3.18 Å)", "Bi": "7 F (4 at 2.04 and 3 at 2.09 Å)", "F1": "1 Bi at 2.04 Å and 1 Ba at 2.79 Å", "F2": "1 Bi at 2.09 Å and 2 Ba at 2.76 and 2.86 Å", "F3": "1 Bi at 2.04 Å and 2 Ba at 2.79 and 3.18 Å"}, "shortest_distances_of_other_pairs_Å": {"Ba–Bi": 3.87}, "lowest_mixture_of_other_formulas": [{"formula": "BaBi2F12", "space_group": "P-1", "share_of_atoms": 0.833, "formation_energy_eV_per_atom": -2.491, "structure_is_by_analogy": true}, {"formula": "BaF2", "space_group": "Fm-3m", "share_of_atoms": 0.167, "formation_energy_eV_per_atom": -4.183, "structure_is_from": "the Materials Project"}], "energy_above_that_mixture_meV_per_atom": -52}, "notes_on_the_results": {"notes": ["Through its 12 F, Ba1 shares faces with 2 Bi, edges with 6 Ba, and corners with 6 Bi. Through its 14 F, Ba2 shares edges with 6 Ba and 6 Bi, and corners with 2 Bi. Through its 7 F, Bi shares a face with 1 Ba, edges with 3 Ba, and corners with 4 Ba.", "Learned potentials relaxed some other structures of this formula and put them higher, and DFT didn't calculate them. The nearest is in space group P2_1/c, and is estimated to lie about 90 meV per atom higher.", "The relaxed crystal is itself among the listed phases, one built by analogy with a form of BaTaF₇.", "No moments survive from a start with parallel spins.", "The band gap is direct, at Γ. The valence bands are as high at a point near k = (0.22, 0, 0), to within 0.01 eV. Here k is in the reciprocal axes of the conventional cell."]}, "run_times": {"relaxation_and_ground_state": ["The learned potential PET-MAD, first guess at the structure, which DFT may not use (72 atoms): 15 s on 4 vCPUs (AMD EPYC).", "r²SCAN single point, 2 runs (72 atoms): 19 s (54 k-points) and 20 s (3×3×3 k-mesh, spin-polarised) on 16 vCPUs.", "r²SCAN single point (72 atoms, 2×2×2 k-mesh): 25 s on 4 vCPUs (Intel Xeon).", "r²SCAN relaxation (72 atoms, 3×3×3 k-mesh, 5 steps): 17 s on 16 vCPUs (AMD EPYC).", "r²SCAN single point with band energies, 2 runs (72 atoms, 3×3×3 k-mesh): 21 s (bands at 9 k-points) and 27 s (bands at 19 k-points) on 16 vCPUs (AMD EPYC).", "r²SCAN+SOC single point with band energies, 2 runs (72 atoms, 2×2×2 k-mesh, bands at 10 k-points): 63 to 69 s each on 16 vCPUs (AMD EPYC).", "Together these used 66 vCPU-minutes."]}}